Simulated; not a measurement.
{"formula": "Mg4InGa5", "space_group": "P4/mmm", "property": "Bader charges", "method": {"name": "r²SCAN, with Bader's analysis of the density", "program": "our DFT code", "known_error": "In our tests on over 100 crystals, our DFT code's and VASP's mean charges of an element differed by 0.01 e in the median, and by about 0.3 e at most, in perchlorates, where our DFT code's match a calculation with all the electrons."}, "notes": ["Sites are numbered by element in the order of the structure's list, and are given only where an element's atoms differ by 0.05 e or more.", "A Bader charge is not an oxidation state: in a salt it's usually smaller, and in an alloy it also counts how the atoms share the space.", "Our own script averages the atoms' charges, and gives any maximum of the density on a bond between two like atoms of a non-metal or metalloid to those atoms.", "Electrons between the atoms, as in an electride, count as an atom's unless the density has a maximum there."], "structure": {"cell": {"a": 3.09, "c": 20.159}, "sites": [["Mg", "2g", 0, 0, 0.2104], ["Mg", "2g", 0, 0, 0.4029], ["In", "1a", 0, 0, 0], ["Ga", "1d", 0.5, 0.5, 0.5], ["Ga", "2h", 0.5, 0.5, 0.1122], ["Ga", "2h", 0.5, 0.5, 0.3064]], "relaxed_in": "r²SCAN", "starting_structure": "a calculated one from the Alexandria database"}, "values": {"mean_charges_e": {"Mg": 1.52, "In": 0.13, "Ga": -1.24}, "charges_of_unlike_sites_e": {"Ga1": -1.52, "Ga2": -0.77, "Ga3": -1.57}, "mean_basin_volumes_Å3": {"Mg": 6.8, "In": 22.4, "Ga": 28.6}}, "ground_state": {"method": "r²SCAN", "program": "our DFT code", "energy_above_hull_meV_per_atom": 87, "magnetic_order": "none"}, "run_times": {"this_property": ["Our DFT code, r²SCAN single point with Bader charges (10 atoms, 512 k-points): 23 s on 4 vCPUs (AMD EPYC)."]}}